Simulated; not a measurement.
{"formula": "TlHgRuCl6", "space_group": "C2", "property": "effective masses", "method": {"name": "r²SCAN+rVV10 without spin–orbit coupling or phonons, as the bare bands' conductivity masses, averaged over each edge's carriers at 300 K", "program": "The DFT code and BoltzTraP2 26.3.1"}, "notes": ["A carrier's mass is the harmonic mean over directions.", "The distance to the next band is the least at one k-point, among the states within 0.1 eV of the edge.", "A density-of-states mass is that of one band with both spins which would hold as many carriers.", "Spin–orbit coupling on its heavy atoms can change the masses markedly.", "The moments are held in their order, which a real crystal may have lost at 300 K. Another order, even of nearly the same energy, can halve or double a heavy mass.", "Coordinates of k are in the reciprocal axes of the conventional cell.", "The remaining notes are on the crystal's structure and ground state.", "Without a U, the gap in r²SCAN+rVV10 of a compound with moments on an open d shell can be several times too narrow.", "The magnetic orders were compared without spin–orbit coupling, which is strong on Ru, and can change which is lowest.", "r²SCAN+rVV10 can choose the wrong magnetic order, or give one to a crystal that really has none."], "caution": "Some of these results are doubtful; see the notes after them.", "values": {"electron_mass_mₑ": 5.3, "electron_masses_by_direction_mₑ": {"along b": 3.0, "at 2° from c": 5.1, "at 2° from the normal to the bc plane": 25}, "electron_density_of_states_mass_mₑ": 3.7, "effective_density_of_conduction_states_at_300_K_per_cm3": 1.8e+20, "conduction_bottom_at": "near k = (0.25, 0, −0.5)", "distance_to_the_next_conduction_band_of_its_spin_eV": 0.02, "distance_to_the_conduction_bottom_of_the_other_spin_eV": 1.15, "hole_mass_mₑ": 2.0, "hole_masses_by_direction_mₑ": {"along b": 1.5, "at 4° from c": 1.7, "at 4° from the normal to the bc plane": 3.8}, "hole_density_of_states_mass_mₑ": 1.1, "effective_density_of_valence_states_at_300_K_per_cm3": 2.9e+19, "valence_top_at": "zone-boundary point k = (1, 0, −0.5)", "distance_to_the_next_valence_band_of_its_spin_eV": 0.03, "distance_to_the_valence_top_of_the_other_spin_eV": 0.34}, "structure": {"cell": {"a": 14.079, "b": 10.878, "c": 6.899, "beta": 115.16}, "sites": [["Tl", "2a", 0, 0, 0], ["Tl", "2b", 0, 0.3792, 0.5], ["Hg", "4c", 0.2279, 0.7501, 0.6661], ["Ru", "4c", 0.2498, 0.0995, 0.8001], ["Cl", "4c", 0.1365, 0.1233, 0.4343], ["Cl", "4c", 0.1374, 0.5903, 0.8275], ["Cl", "4c", 0.1401, 0.2239, 0.8981], ["Cl", "4c", 0.1451, 0.4596, 0.2825], ["Cl", "4c", 0.1473, 0.9303, 0.8061], ["Cl", "4c", 0.15, 0.7627, 0.2429]], "relaxed_in": "r²SCAN+rVV10", "starting_structure": "a calculated one from the Alexandria database"}, "ground_state": {"method": "r²SCAN+rVV10", "program": "dft", "energy_above_hull_meV_per_atom": 47, "magnetic_order": "ferromagnetic", "kind_of_order_is_decided_in_this_method": false}, "notes_on_the_results": {"notes": ["The gap of these bands, 0.32 eV, is well under HSE06's, 1.62, so their edges may be other states than the real ones, or have other shapes.", "The remaining notes are on the crystal's structure and ground state.", "The crystal's relaxation began in space group P312 with 9 atoms in the primitive cell, and didn't keep that symmetry.", "The magnetic order is undecided, since an order that lay near or below parallel spins in rougher runs has no final run on this structure."], "on_the_method": {"known_error": "We have no test on magnets or on bands as narrow as its electrons', whose masses depend strongly on the functional, and whose real carriers often hop as small polarons."}}, "run_times": {"this_property": ["r²SCAN+rVV10 single point with band energies, 6 runs (18 atoms, 96 k-points, spin-polarised): from 22 s (bands at 1 k-point) to 5.4 min (bands at 320 k-points) on 16 vCPUs, summing to 13 min.", "BoltzTraP2, band interpolation and Boltzmann transport (18 atoms, 8 bands, 308 irreducible k-points): 5 s on 4 vCPUs (AMD EPYC).", "Together these used 3.5 vCPU-hours."]}}